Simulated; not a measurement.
{"formula": "Hf2ON2", "space_group": "I4/mmm", "property": "vacancy", "of": {"defect": "O vacancy", "charge": 0}, "method": {"name": "r²SCAN supercell, relaxed in a fixed cell", "program": "dft", "known_error": "In 25 pure metals the vacancy's energy was 0.3 eV from the measured one on average and up to 1.1 eV off, and O's in twelve oxides 0.8 eV and up to 1.9; no alloy or metallic compound was checked, and of magnetic compounds only two oxides, whose O vacancies were 0.3 and 0.9 eV too high."}, "notes": ["It is in a supercell of 60 atoms that repeats every 10.9 Å.", "In the compound the chemical potential of O is at most its element's, and wherever it is lower, the vacancy costs less by as much.", "Only the neutral defect was calculated, though in a crystal with a gap a charged one may cost less.", "The values leave out spin–orbit coupling.", "The remaining notes are on the crystal's structure and ground state.", "The gap in r²SCAN is typically 20 to 30% too narrow, by our tests."], "values": {"formation_energy_with_its_atom_put_in_its_element_eV": 6.71, "the_same_with_no_atom_moved_eV": 6.81, "element_as": "O₂ molecules", "change_of_net_moment_muB": 0.0}, "structure": {"cell": {"a": 3.991, "c": 10.852}, "sites": [["Hf", "4e", 0, 0, 0.179], ["O", "2a", 0, 0, 0], ["N", "4d", 0, 0.5, 0.25]], "relaxed_in": "r²SCAN", "starting_structure": "a calculated one from the Open Quantum Materials Database"}, "ground_state": {"method": "r²SCAN", "program": "dft", "energy_above_hull_meV_per_atom": 46, "magnetic_order": "none"}, "notes_on_the_results": {"notes": ["Relaxing moves the nearest atoms: 2 Hf by 0.08 Å inwards.", "The crystal's gap in r²SCAN is 2.35 eV, and the vacancy leaves 2.0 electrons in it, about 1.3 eV above the valence band.", "A learned potential (PET-OMat) gave DFT its first guess, and found no other low minimum by pushing the atoms around this vacancy.", "The remaining notes are on the crystal's structure and ground state.", "The crystal's relaxation began in space group C2/m with 5 atoms in the primitive cell, and ended within 0.03 Å of the higher symmetry of space group I4/mmm.", "The crystal lies 46 meV per atom above another structure of this formula, one from the Materials Project in space group P1."]}, "run_times": {"this_property": ["The learned potential PET-OMat, relaxations of a supercell with a vacancy (59 atoms, 1 defect position): 44 s on 16 vCPUs (AMD EPYC).", "r²SCAN relaxation in a fixed cell, 2 runs (8 k-points, 5 steps): 18 s (59 atoms) and 21 s (60 atoms) on 16 vCPUs (AMD EPYC).", "r²SCAN single point, 3 runs (59 atoms): from 18 s (16 k-points) to 27 s (8 k-points, spin-polarised) on 16 vCPUs (AMD EPYC), summing to 64 s.", "r²SCAN single point, 3 runs: from 6 s (5 atoms, 96 k-points) to 37 s (59 atoms, 8 k-points) on 4 vCPUs (AMD EPYC), summing to 50 s.", "Together these used 43 vCPU-minutes.", "Its runs, timed or not, include those on the perfect crystal, but not any shared ones behind its element's energy."]}}